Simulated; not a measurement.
{"formula": "HfS2", "space_group": "R-3m", "property": "point defect", "of": {"defect": "Cl on S's site", "site": ["S", "6c", 0, 0, 0.2106]}, "method": {"name": "r²SCAN+rVV10 supercell at one k-point, searched from several starting structures in PBEsol, corrected for its size, and set against HSE06's band edges", "program": "VASP 6.6.1, with our DFT code for the band edges and the permittivity, and pydefect 0.10.1 for the correction", "known_error": "Twenty donors' levels were 0.15 eV from measured ones on average, but the seven deeper than 0.1 eV were 0.4 off and the worst 1.4; formation energies were 0.5 eV off for Schottky and Frenkel pairs, nearly all in halides, and a like calculation of neutral oxygen vacancies was 0.8 eV off."}, "notes": ["Only the nearest neighbours are listed, so longer bonds may be left out.", "The remaining notes are on the crystal's structure and ground state.", "The gap in r²SCAN+rVV10 is typically 20 to 30% too narrow, by our tests."], "caution": "Some of these results are doubtful; see the notes after them.", "values": {"host_band_gap_eV": 1.82, "stable_charges": [1, 0], "transition_levels": [{"charges": "+1/0", "above_valence_band_eV": 1.8, "below_conduction_band_eV": 0.02, "kind": "shallow donor"}], "formation_energy_with_fermi_level_at_valence_band_top_eV": {"+1": -1.4, "0": 0.4}, "formation_energy_with_fermi_level_in_mid_gap_eV": -0.49, "growth_for_these_energies": {"favours_the_defect": "most", "chemical_potentials_from_elements_at_0_K_eV": {"Cl": -2.28, "S": -1.84}, "in_equilibrium_with": ["solid HfCl₄ from the Materials Project", "solid Hf₅S₈ (structure by analogy)"]}}, "structure": {"cell": {"a": 3.632, "c": 35.655}, "sites": [["Hf", "6c", 0, 0, 0.0824], ["S", "6c", 0, 0, 0.2106], ["S", "6c", 0, 0, 0.3755]], "relaxed_in": "r²SCAN+rVV10", "starting_structure": "a calculated one from the Alexandria database"}, "ground_state": {"method": "r²SCAN+rVV10", "program": "our DFT code", "energy_above_hull_meV_per_atom": 0, "magnetic_order": "none"}, "notes_on_the_results": {"notes": ["Charges from +1 to −1 were calculated, in a supercell of 48 atoms whose images lie 9.6 Å apart. There, at one mean-value k-point, away from Γ, VASP relaxed nine defect structures with PBEsol, and then, with r²SCAN+rVV10, the best at each charge that the defect held. A relaxation stops, often at its first step in the second functional, once it is predicted to gain under 4 meV more in the first or 8 meV in the second, and that gain is counted. One that runs out of steps may have up to 50 meV left. The size correction (after Kumagai and Oba) uses a static permittivity of 5 to 36 by axis. Of two sites it is on the one that is lowest at a charge of +1, by 0.02 eV in PBEsol. Its other charges were started only there, and on another site its levels may differ.", "Aligned by the mean electrostatic potential, HSE06's valence-band top lies 0.31 eV below r²SCAN+rVV10's, and its conduction-band bottom 0.19 eV above r²SCAN+rVV10's, whose gap is 1.32 eV with the supercell's settings. These values leave out spin–orbit coupling, which hardly changes the ground state's gap. Unless it is said below, a deep level stays put while those edges move, so its depth changes by that edge's shift.", "The level (+1/0) is shallow: no deeper state of its electron was found by a search that began in PBEsol, and a hydrogen-like model with a calculated band mass of 0.56 free-electron masses binds it by roughly 0.021 eV.", "At a charge of +1, it has 3 Hf at 2.69 Å, where S had 3 Hf at 2.54 Å.", "At a charge of −1 the extra electrons spread widely from each of the search's usual starting structures that settled in PBEsol, whose conduction band lies too low. So four distorted starting structures were relaxed again at a k-point where that band lies 0.15 eV higher. None gave a settled structure with those electrons localised in the gap. A DX centre isn't ruled out.", "Cl₂ is taken as no richer than at 1000 K and 1 bar, and all else is at 0 K. With the Fermi level less than 1.40 eV above the valence-band top its energy is below zero, so it would form until it had pushed the Fermi level back."]}, "run_times": {"this_property": ["Our DFT code, r²SCAN single point, 2 runs (6 atoms): 6 s (100 k-points) and 9 s (338 k-points) on 4 vCPUs (AMD EPYC).", "Our DFT code, r²SCAN single point with band energies, 4 runs (6 atoms): from 6 s (100 k-points, bands at 39 k-points) to 9 s (100 k-points, bands at 61 k-points) on 4 vCPUs (AMD EPYC), summing to 29 s.", "Our DFT code, HSE06 single point with band energies, 2 runs (6 atoms, 128 k-points): 23 s (bands at 1 k-point) and 40 s (bands at 2 k-points) on 16 vCPUs (AMD EPYC).", "Our DFT code, r²SCAN DFPT Γ-point phonons, permittivity and Born charges with their ground state (6 atoms, 128 k-points, further k-points of its own for the field's response): 25 s on 16 vCPUs (AMD EPYC).", "pydefect, finite-size charge corrections, 8 runs: 3 to 4 s each on 4 vCPUs (AMD EPYC), summing to 25 s.", "Its runs, timed or not, include those on the perfect crystal, and any on an element, but not those behind its hull of competing phases."]}}